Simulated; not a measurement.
{"formula": "Y6Rh5Zn", "space_group": "Immm", "property": "electric field gradients and quadrupole couplings", "method": {"name": "r²SCAN", "program": "dft", "known_error": "In our tests on 74 crystals, 83 quadrupole couplings of various elements lay typically 10% from the measured ones, and within 25% four times in five, though small ones can be far off."}, "notes": ["The gradients are for atoms at rest. Vzz is the tensor's principal value of largest size. A coupling is the size of eQVzz/h, for the isotope's tabulated quadrupole moment Q (Stone, IAEA, INDC(NDS)-0833, 2021). A site's number counts its element's sites in the structure's order."], "caution": "Some of these results are doubtful; see the notes after them.", "values": {"sites": {"Y1": {"Vzz_1e21_V_per_m2": -2.06, "asymmetry": 0.73}, "Y2": {"Vzz_1e21_V_per_m2": 1.94, "asymmetry": 0.14}, "Rh1": {"Vzz_1e21_V_per_m2": 1.25, "asymmetry": 0.01}, "Rh2": {"Vzz_1e21_V_per_m2": null}, "Rh3": {"Vzz_1e21_V_per_m2": null}, "Zn": {"Vzz_1e21_V_per_m2": -0.82, "asymmetry": 0.03, "Vzz_axis": "along b", "isotope": "67Zn", "quadrupole_coupling_size_MHz": 2.43, "highest_NQR_line_MHz": 0.728}}}, "structure": {"cell": {"a": 4.855, "b": 6.875, "c": 14.617}, "sites": [["Y", "4g", 0, 0.2434, 0], ["Y", "8l", 0, 0.2528, 0.331], ["Rh", "2b", 0, 0.5, 0.5], ["Rh", "4i", 0, 0, 0.1671], ["Rh", "4j", 0.5, 0, 0.3344], ["Zn", "2c", 0.5, 0.5, 0]], "relaxed_in": "r²SCAN", "starting_structure": "a calculated one from the Alexandria database"}, "ground_state": {"method": "r²SCAN", "program": "dft", "energy_above_hull_meV_per_atom": 20, "magnetic_order": "none"}, "notes_on_the_results": {"notes": ["In 10²¹ V/m², Vzz comes out as −0.29 (asymmetry 0.18) at Rh2 and −0.29 (asymmetry 0.52) at Rh3. That isn't given as a value, since it changes much with the k-points.", "At Zn, a coarser mesh of k-points changes the gradient by 10%.", "At Y1, Y2 and Rh1, a coarser mesh of k-points may change the gradient by up to a quarter, or by 0.04 × 10²¹ V/m² where it is small."]}, "run_times": {"this_property": ["r²SCAN single point with electric field gradients, 2 runs (12 atoms): 12 s (432 k-points) and 19 s (960 k-points) on 16 vCPUs (AMD EPYC)."]}}